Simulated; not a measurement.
{"formula": "Ag2CdSnS4", "space_group": "I-42m", "property": "phonon spectrum", "method": {"name": "harmonic phonons by finite displacements in r²SCAN+rVV10", "program": "The DFT code for the forces and phonopy 4.13 for the interpolation, with our own scripts for the force constants and sums", "known_error": "In our tests of r²SCAN on insulators without moments, the highest optical frequency at Γ, without any longitudinal shift, was typically 1.3% from the measured one (91 crystals) and the entropy at 298 K 1.2% (62), with nine in ten within about 6 and 4%, but one soft polar mode was 30% too low."}, "notes": ["The force constants are from frozen waves at 4 distinct wavevectors, on a superlattice that is at least 11 Å across.", "The LO–TO splitting is from Born charges and ε∞ found by perturbation theory with r²SCAN.", "The optical frequencies at Γ are without the shift of the longitudinal modes.", "The sums over the modes are given whether or not the crystal survives to each temperature, and leave out anharmonicity and thermal expansion.", "An instability between the calculated wavevectors could be missed, as could a weak one to a uniform strain.", "The Debye temperature is that of a Debye spectrum with the same mean frequency, and can lie far from the usual one, which rests on the sound waves.", "The dispersion's lines are in the reciprocal axes of the conventional cell, and run from Γ up to the wave that doubles the primitive cell. A point with * is interpolated, which is least sure for the lowest branches, and can make a real mode imaginary. At ζ = 0 the longitudinal modes have their shift for that direction.", "Wavevectors q are in the reciprocal axes of the conventional cell.", "The values leave out spin–orbit coupling.", "The remaining notes are on the crystal's structure and ground state.", "r²SCAN+rVV10 puts Cu's and Ag's filled d levels too high, so such a compound's gap is typically 0.6 to 1.1 eV too narrow, and can close."], "caution": "The crystal's structure or ground state is in some doubt; see the notes after the results.", "structure": {"cell": {"a": 5.705, "c": 11.887}, "sites": [["Ag", "4d", 0, 0.5, 0.25], ["Cd", "2a", 0, 0, 0], ["Sn", "2b", 0, 0, 0.5], ["S", "8i", 0.24, 0.24, 0.3784]], "relaxed_in": "r²SCAN+rVV10", "starting_structure": "a calculated one from the Alexandria database"}, "values": {"has_imaginary_modes": false, "highest_frequency_cm-1": 359, "optical_frequencies_at_gamma_cm-1": [31, 31, 42, 57, 57, 65, 124, 127, 127, 201, 201, 234, 253, 253, 258, 265, 272, 328, 329, 329, 342], "highest_longitudinal_frequency_at_gamma_cm-1": 357, "frequencies_at_zone_boundary_cm-1": {"q = (0, 0, 1)": [19, 26, 26, 38, 38, 51, 51, 58, 91, 100, 132, 132, 209, 209, 245, 249, 249, 255, 266, 270, 328, 329, 329, 359], "q = (1/2, 1/2, 0)": [21, 29, 34, 35, 38, 42, 51, 60, 100, 115, 123, 132, 198, 210, 235, 240, 257, 262, 263, 269, 330, 332, 332, 349], "q = (1/2, 0, 1/2)": [23, 29, 34, 39, 50, 55, 69, 74, 100, 107, 118, 120, 219, 223, 237, 237, 241, 258, 268, 273, 325, 333, 343, 350]}, "dispersion_cm-1": {"(ζ, 0, 0)": {"ζ = 0": [0, 0, 0, 31, 31, 42, 57, 57, 65, 124, 127, 130, 201, 217, 234, 253, 258, 262, 265, 272, 328, 329, 342, 351], "ζ = 1/4*": [21, 24, 38, 39, 40, 53, 58, 59, 68, 122, 124, 125, 209, 222, 227, 243, 257, 263, 266, 272, 327, 332, 341, 352], "ζ = 1/2*": [21, 27, 36, 40, 47, 56, 69, 73, 97, 111, 115, 122, 217, 227, 236, 237, 241, 259, 268, 272, 325, 333, 343, 350], "ζ = 3/4*": [19, 25, 32, 43, 46, 55, 61, 65, 94, 103, 125, 129, 211, 219, 238, 245, 249, 255, 264, 273, 325, 330, 340, 353], "ζ = 1": [19, 26, 26, 38, 38, 51, 51, 58, 91, 100, 132, 132, 209, 209, 245, 249, 249, 255, 266, 270, 328, 329, 329, 359]}, "(ζ, ζ, 0)": {"ζ = 0": [0, 0, 0, 31, 31, 42, 57, 57, 65, 124, 127, 130, 201, 217, 234, 253, 258, 262, 265, 272, 328, 329, 342, 351], "ζ = 1/8*": [14, 23, 33, 33, 40, 44, 55, 58, 67, 123, 124, 129, 202, 222, 230, 250, 252, 264, 267, 272, 327, 330, 341, 352], "ζ = 1/4*": [22, 36, 37, 38, 42, 50, 51, 67, 83, 113, 122, 131, 204, 221, 233, 246, 246, 263, 269, 272, 326, 331, 339, 353], "ζ = 3/8*": [24, 31, 35, 39, 45, 45, 52, 59, 97, 112, 122, 132, 202, 212, 237, 238, 253, 263, 264, 270, 328, 331, 336, 351], "ζ = 1/2": [21, 29, 34, 35, 38, 42, 51, 60, 100, 115, 123, 132, 198, 210, 235, 240, 257, 262, 263, 269, 330, 332, 332, 349]}, "(0, 0, ζ)": {"ζ = 0": [0, 0, 0, 31, 31, 42, 57, 57, 65, 126, 127, 127, 201, 201, 234, 253, 253, 265, 272, 273, 328, 329, 329, 357], "ζ = 1/4*": [12, 12, 27, 32, 32, 39, 56, 56, 65, 124, 128, 128, 202, 202, 235, 252, 252, 264, 271, 273, 328, 329, 329, 357], "ζ = 1/2*": [21, 21, 32, 35, 35, 51, 54, 54, 64, 119, 130, 130, 205, 205, 238, 251, 251, 262, 269, 272, 328, 329, 329, 358], "ζ = 3/4*": [24, 25, 25, 38, 38, 52, 52, 58, 77, 110, 131, 131, 208, 208, 242, 249, 249, 258, 267, 271, 328, 329, 329, 358], "ζ = 1": [19, 26, 26, 38, 38, 51, 51, 58, 91, 100, 132, 132, 209, 209, 245, 249, 249, 255, 266, 270, 328, 329, 329, 359]}}, "density_of_states": {"bin_width_cm-1": 20, "percent_of_modes": [1, 15, 14, 5, 3, 5, 7, 0, 0, 0, 6, 8, 9, 10, 0, 0, 10, 6]}, "mean_frequency_cm-1": 170, "mean_frequency_by_element_cm-1": {"Ag": 68, "Cd": 94, "Sn": 142, "S": 248}, "debye_temperature_of_the_mean_frequency_K": 327, "widest_gap_cm-1": 66, "branch_groups": [{"branches": 12, "range_cm-1": [0, 132], "kinetic_energy_percent": {"Ag": 46, "Cd": 22, "Sn": 19, "S": 12}}, {"branches": 8, "range_cm-1": [198, 274], "kinetic_energy_percent": {"S": 89}}, {"branches": 4, "range_cm-1": [324, 359], "kinetic_energy_percent": {"S": 85, "Sn": 15}}], "zero_point_energy_meV_per_atom": 31.7, "vibrational_free_energy_meV_per_atom": {"50 K": 30, "100 K": 23, "200 K": -2, "298 K": -37, "600 K": -187, "1000 K": -446}, "vibrational_entropy_J_per_K_mol_atoms": {"50 K": 8.5, "100 K": 17.1, "200 K": 29.9, "298 K": 38.8, "600 K": 55.6, "1000 K": 68.1}, "isochoric_heat_capacity_J_per_K_mol_atoms": {"50 K": 9.6, "100 K": 15.4, "200 K": 21.2, "298 K": 23.1, "600 K": 24.5, "1000 K": 24.8}, "isochoric_specific_heat_at_298_K_J_per_g_K": 0.321, "mean_on_site_force_constant_N_per_m": {"Ag": 49, "Cd": 90, "Sn": 219, "S": 129}, "rms_displacement_along_one_axis_at_298_K_Å": {"Ag": 0.217, "Cd": 0.153, "Sn": 0.117, "S": 0.148}, "rms_displacement_along_one_axis_at_0_K_Å": {"Ag": 0.06, "Cd": 0.049, "Sn": 0.041, "S": 0.056}, "rms_displacement_by_axis_at_298_K_Å": {"Ag": {"c": 0.201, "perpendicular to c": 0.225}, "Cd": {"c": 0.17, "perpendicular to c": 0.144}, "Sn": {"c": 0.12, "perpendicular to c": 0.116}, "S": {"c": 0.138, "perpendicular to c": 0.152}}}, "measured": ["Measured on Ag2CdSnS4 (phase not stated): standard entropy 294.4 J/(mol K) (298 K)."], "ground_state": {"method": "r²SCAN+rVV10", "program": "dft", "energy_above_hull_meV_per_atom": 13, "magnetic_order": "none"}, "notes_on_the_results": {"notes": ["The zone's boundary is listed only where a wave doubles the cell. The softest mode there has 86% of its kinetic energy on Ag and 14% on S, and moves the atoms mostly along c. Ag moves furthest.", "The remaining notes are on the crystal's structure and ground state.", "Another structure of this formula, one from OQMD in space group Pc, lies 7 meV per atom below the crystal."]}, "run_times": {"this_property": ["r²SCAN+rVV10 single point (8 atoms, 256 k-points): 18 s on 4 vCPUs (AMD EPYC).", "r²SCAN+rVV10 single point, 34 runs: from 14 s (8 atoms, 256 k-points) to 34 s (16 atoms, 128 k-points) on 16 vCPUs (AMD EPYC), summing to 14 min.", "r²SCAN DFPT permittivity and Born charges with their ground state (8 atoms, 200 k-points, 600-point k-mesh for the density and further k-points of its own for the field's response): 33 s on 16 vCPUs (AMD EPYC).", "phonopy, phonon spectrum and thermal properties from given force constants (8 atoms): 2 s on 4 vCPUs (Intel Xeon).", "phonopy, phonon density of states from given force constants (8 atoms): 2 s on 4 vCPUs (Intel Xeon).", "phonopy, phonon dispersion from given force constants (8 atoms): 1 s on 4 vCPUs (Intel Xeon).", "Together these used 4.0 vCPU-hours."]}}